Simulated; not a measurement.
{"material": "amorphous SiO₂/largely crystalline HfO₂ with an oxide layer of 50% Ga and 50% Nb", "family": "dipole layers between amorphous silica and largely crystalline hafnia", "design": {"dopant": "Ga", "codopant": "Nb", "share": 50}, "added_cations_1e14_per_cm2": {"Ga": 3.63, "Nb": 3.63}, "method": "Learned potentials made this structure. NEP89 quenched the two films, and PET-MAD relaxed them, and then, with every mass set to 25 u, melted the middle of the stack at 5000 K, held it at 3200 K for 4.5 ps, cooled it to 1400 K in 9 ps and then to 100 K, and relaxed it. r²SCAN at 500 eV (PAW, Γ point, dipole correction) then relaxed it for up to 12 steps, towards 0.12 eV/Å. Atoms tagged 0 stayed where the potentials put them, and those tagged 2 moved as one body. The undoped stacks' and crystalline oxides' values were calculated beforehand in the DFT code, with the same PAW files. A threshold shift is the vacuum step of a blank, which is the same stack with a layer of HfO₂, less this stack's.", "check_against_measurements": "This method missed its check: for six elements, differences between mean shifts were 0.32 V off, where 0.25 was allowed and predicting no change gives 0.44. That supports a large change's direction, and not its size. The other quantities are unchecked. No measured shift was compared for Ga. No measured shift was compared for Nb.", "limits": "There is no silicon channel, gate metal or fixed charge, and the layer was put at the interface by hand. The potentials have no explicit long-range electrostatics. PET-MAD's energies favour large dipoles more than r²SCAN's do, so it probably exaggerates differences between layers. The slab's free faces can set its gap. The melt's height is fixed by an assumed volume for each oxide, which the added thickness mostly repeats.", "note": "This is one small glass. Its step scatters from glass to glass by 0.6 to 1.2 V, depending on the layer, so only the mean of many is a prediction. A state's shares are as the DFT code divides it among the atoms, and another division would give other shares.", "zero_of_the_shifts": "The blank only adds HfO₂ to HfO₂, which should shift nothing, yet its vacuum step lies 0.26 ± 0.05 V from that of the stack with no layer, for an unknown cause. So the zero of these shifts is unsure by about that much, and those from the blank were mostly more negative than the measured ones. This layer's mean shift is negative from the blank and positive from the stack with no layer, so the calculation doesn't show which way it moves a threshold.", "threshold_shift_of_all_cells_V": {"mean": -0.053, "standard_error": 0.07, "cells": 127, "mean_from_the_stack_with_no_layer": 0.209}, "r2SCAN": {"vacuum_step_hafnia_less_silica_eV": -1.581, "slab_gap_eV": 3.384, "highest_filled_state_shares": {"O": 0.95, "Si": 0.04, "Hf": 0.01, "Ga": 0.0, "Nb": 0.0}, "lowest_empty_state_shares": {"O": 0.32, "Si": 0.01, "Hf": 0.05, "Ga": 0.02, "Nb": 0.6}, "threshold_shift_V": 0.291, "largest_force_left_eV_per_angstrom": 0.087, "dopants": {"Ga": {"effective_coordination_number": 4.43, "oxygen_bond_angstrom": 1.896, "share_of_its_oxygens_on_Si": 0.27, "share_of_its_oxygens_on_Hf": 0.47}, "Nb": {"effective_coordination_number": 4.46, "oxygen_bond_angstrom": 1.918, "share_of_its_oxygens_on_Si": 0.17, "share_of_its_oxygens_on_Hf": 0.67}}, "Si_O_Si_bridges": 43, "oxygens_on_one_Si": 10, "O_O_bonds": 0}, "structure_from_the_learned_potentials": {"cell_angstrom": [10.5, 10.5, 29.0], "elements": "O O O Si O Si Si Si Si O O O Si O O Si O O Si O Si O O Si O Si O Si O Si O O O O O Si O O Si O Si O O O O O O Si O O O O O O O Si O Si Si Si Si O Si O O O O O Si O O O O Hf O Hf Hf O O O O O O O O O Hf Hf O O O Hf O Hf O O O O Hf O Hf O O O Hf O Hf Hf O O O O Hf Hf Hf O Hf Hf O Hf O O O Hf Hf Hf O O O Hf O Hf O O O O O O O O Hf O O O Ga O O O O O O O O Nb Ga Ga O O O Nb O Ga Nb O Nb O O O", "tags": "101001111001011111000011000010001111110101010010000100011110101101010100221221221222211121211122222122112111212212211112111122121221112121111222111111111111111111111111", "positions_angstrom": [[2.706, 5.38, 10.365], [8.64, 5.703, 7.483], [2.096, 9.762, 9.087], [5.654, 4.928, 6.673], [6.681, 10.021, 8.783], [5.33, 0.301, 8.506], [0.803, 3.78, 13.418], [2.923, 5.285, 12.007], [1.636, 4.85, 9.233], [6.353, 4.644, 8.12], [8.553, 8.902, 7.365], [0.722, 3.874, 10.155], [1.719, 0.686, 8.464], [1.77, 3.223, 14.682], [8.285, 8.406, 12.89], [8.198, 0.892, 10.541], [4.612, 0.696, 9.89], [9.076, 2.065, 11.356], [2.967, 1.622, 5.895], [2.766, 3.223, 5.584], [8.082, 9.222, 8.862], [2.188, 3.916, 7.953], [8.084, 8.138, 10.072], [1.497, 2.575, 10.735], [8.873, 7.211, 5.336], [7.969, 4.474, 8.33], [9.904, 9.843, 5.324], [2.728, 4.519, 6.538], [1.801, 1.246, 20.179], [0.227, 0.651, 5.865], [0.451, 7.987, 6.706], [4.494, 1.259, 5.402], [7.267, 4.09, 12.051], [9.005, 10.476, 9.472], [8.448, 4.421, 9.847], [3.318, 8.749, 8.866], [1.086, 1.385, 9.776], [6.062, 7.858, 11.578], [8.563, 2.838, 5.942], [4.428, 8.9, 13.234], [8.208, 5.837, 5.912], [7.197, 2.093, 9.991], [2.876, 1.287, 7.489], [3.114, 2.699, 10.527], [8.455, 3.114, 7.556], [5.592, 3.574, 5.808], [6.943, 7.947, 15.132], [9.53, 8.482, 6.152], [0.432, 0.506, 7.481], [6.58, 5.996, 5.865], [1.726, 0.815, 5.203], [3.825, 8.361, 10.386], [4.114, 5.325, 6.799], [0.811, 6.047, 8.492], [7.326, 1.817, 5.527], [7.457, 8.662, 11.516], [5.43, 2.19, 11.926], [4.205, 1.629, 11.11], [4.471, 8.0, 11.872], [1.43, 6.865, 7.24], [7.986, 3.258, 10.89], [1.761, 5.754, 6.089], [8.116, 8.892, 14.443], [1.268, 2.521, 12.387], [8.563, 4.352, 5.256], [3.78, 4.086, 12.711], [5.712, 1.647, 7.64], [4.413, 9.559, 7.96], [5.797, 2.002, 6.07], [1.328, 10.184, 17.797], [2.737, 7.598, 7.87], [9.898, 2.016, 5.561], [8.156, 3.064, 21.984], [9.63, 10.062, 23.368], [4.639, 7.203, 16.045], [9.632, 3.063, 23.368], [1.793, 8.312, 22.265], [5.696, 4.483, 17.449], [0.426, 4.811, 23.736], [2.906, 6.562, 21.981], [4.081, 9.756, 18.434], [5.627, 6.564, 21.787], [8.485, 1.314, 23.797], [3.234, 4.813, 23.795], [8.154, 6.566, 21.985], [0.963, 3.101, 18.39], [6.037, 3.143, 19.251], [3.129, 0.102, 16.949], [0.425, 8.313, 23.739], [9.651, 5.328, 19.078], [5.626, 10.063, 21.787], [5.496, 6.284, 19.658], [2.935, 2.168, 17.307], [0.601, 6.672, 19.737], [0.379, 3.062, 21.78], [5.674, 1.312, 23.744], [2.908, 3.063, 21.98], [8.485, 8.315, 23.797], [4.38, 3.062, 23.371], [6.974, 9.962, 18.254], [7.043, 1.314, 22.272], [3.232, 1.314, 23.794], [1.094, 7.076, 17.773], [9.194, 7.336, 17.139], [7.045, 4.814, 22.271], [9.601, 8.17, 19.847], [10.073, 3.356, 19.726], [0.443, 10.102, 19.644], [0.377, 10.062, 21.782], [6.801, 4.842, 20.164], [0.377, 6.563, 21.782], [8.486, 4.815, 23.796], [8.039, 8.27, 18.59], [7.041, 8.314, 22.274], [1.795, 4.811, 22.265], [4.982, 10.303, 15.795], [2.853, 2.848, 19.365], [0.234, 8.715, 16.692], [8.254, 3.119, 18.756], [4.377, 10.062, 23.372], [1.626, 8.401, 20.183], [3.782, 6.879, 18.733], [1.502, 4.78, 20.19], [5.763, 3.669, 13.233], [1.794, 1.313, 22.265], [9.63, 6.563, 23.368], [6.674, 6.814, 18.04], [5.674, 4.812, 23.741], [2.32, 8.559, 16.166], [4.378, 6.561, 23.371], [5.629, 3.062, 21.786], [5.502, 10.3, 19.647], [3.302, 0.843, 12.269], [6.922, 1.316, 20.06], [3.232, 8.313, 23.793], [10.365, 4.207, 16.333], [0.425, 1.314, 23.736], [2.632, 5.138, 16.652], [7.11, 2.781, 14.568], [9.716, 1.263, 19.673], [8.26, 1.13, 18.216], [2.905, 10.063, 21.981], [8.154, 10.064, 21.984], [5.673, 8.313, 23.746], [8.859, 3.364, 15.347], [3.736, 6.629, 12.339], [6.259, 1.792, 17.372], [4.318, 4.299, 19.582], [6.506, 8.244, 20.13], [5.678, 5.174, 14.62], [2.401, 0.569, 14.966], [7.393, 10.304, 11.467], [7.384, 10.382, 14.623], [6.455, 1.264, 15.57], [1.618, 3.551, 16.627], [9.416, 5.499, 17.242], [9.769, 3.72, 13.774], [8.018, 5.001, 16.09], [1.441, 5.128, 12.758], [6.23, 5.74, 16.268], [8.552, 1.705, 16.278], [5.174, 8.647, 14.892], [3.012, 1.805, 13.858], [9.449, 9.818, 17.944], [2.993, 6.893, 17.07], [9.605, 8.962, 15.08], [4.725, 2.152, 14.588], [4.508, 1.683, 19.548]]}, "structure_after_r2SCAN": {"cell_angstrom": [10.5, 10.5, 29.0], "elements": "O O O Si O Si Si Si Si O O O Si O O Si O O Si O Si O O Si O Si O Si O Si O O O O O Si O O Si O Si O O O O O O Si O O O O O O O Si O Si Si Si Si O Si O O O O O Si O O O O Hf O Hf Hf O O O O O O O O O Hf Hf O O O Hf O Hf O O O O Hf O Hf O O O Hf O Hf Hf O O O O Hf Hf Hf O Hf Hf O Hf O O O Hf Hf Hf O O O Hf O Hf O O O O O O O O Hf O O O Ga O O O O O O O O Nb Ga Ga O O O Nb O Ga Nb O Nb O O O", "tags": "101001111001011111000011000010001111110101010010000100011110101101010100221221221222211121211122222122112111212212211112111122121221112121111222111111111111111111111111", "positions_angstrom": [[2.694, 5.409, 10.318], [8.64, 5.703, 7.483], [2.117, 9.769, 9.077], [5.654, 4.928, 6.673], [6.681, 10.021, 8.783], [5.332, 0.294, 8.481], [0.703, 3.89, 13.287], [2.84, 5.368, 11.955], [1.63, 4.854, 9.207], [6.353, 4.644, 8.12], [8.553, 8.902, 7.365], [0.696, 3.881, 10.099], [1.719, 0.686, 8.464], [1.663, 3.368, 14.551], [8.242, 8.433, 12.823], [8.137, 0.886, 10.539], [4.602, 0.675, 9.862], [8.998, 2.042, 11.393], [2.967, 1.622, 5.895], [2.766, 3.223, 5.584], [8.082, 9.222, 8.862], [2.188, 3.916, 7.953], [8.058, 8.116, 10.044], [1.482, 2.592, 10.662], [8.873, 7.211, 5.336], [7.969, 4.474, 8.33], [9.904, 9.843, 5.324], [2.728, 4.519, 6.538], [1.668, 1.464, 19.955], [0.227, 0.651, 5.865], [0.451, 7.987, 6.706], [4.494, 1.259, 5.402], [7.202, 4.152, 11.952], [8.99, 10.468, 9.503], [8.482, 4.396, 9.831], [3.333, 8.761, 8.819], [1.053, 1.362, 9.774], [6.031, 7.792, 11.546], [8.563, 2.838, 5.942], [4.412, 9.01, 13.095], [8.208, 5.837, 5.912], [7.171, 2.097, 9.957], [2.876, 1.287, 7.489], [3.088, 2.719, 10.411], [8.455, 3.114, 7.556], [5.592, 3.574, 5.808], [6.878, 8.116, 15.049], [9.53, 8.482, 6.152], [0.432, 0.506, 7.481], [6.58, 5.996, 5.865], [1.726, 0.815, 5.203], [3.854, 8.362, 10.313], [4.114, 5.325, 6.799], [0.811, 6.047, 8.492], [7.326, 1.817, 5.527], [7.395, 8.645, 11.462], [5.367, 2.276, 11.843], [4.172, 1.661, 11.028], [4.443, 8.025, 11.805], [1.43, 6.865, 7.24], [7.959, 3.254, 10.867], [1.761, 5.754, 6.089], [8.038, 9.048, 14.318], [1.233, 2.606, 12.306], [8.563, 4.352, 5.256], [3.648, 4.137, 12.649], [5.712, 1.647, 7.64], [4.421, 9.565, 7.901], [5.797, 2.002, 6.07], [1.224, 10.425, 17.577], [2.737, 7.598, 7.87], [9.898, 2.016, 5.561], [7.982, 3.296, 21.75], [9.456, 10.295, 23.135], [4.529, 7.374, 15.85], [9.458, 3.296, 23.135], [1.618, 8.545, 22.032], [5.586, 4.668, 17.198], [0.252, 5.044, 23.503], [2.732, 6.795, 21.747], [3.969, 9.947, 18.234], [5.453, 6.797, 21.554], [8.311, 1.547, 23.564], [3.059, 5.046, 23.562], [7.98, 6.799, 21.751], [0.835, 3.313, 18.185], [5.914, 3.37, 18.995], [3.026, 0.32, 16.761], [0.251, 8.546, 23.506], [9.503, 5.548, 18.83], [5.452, 10.296, 21.554], [5.348, 6.505, 19.426], [2.823, 2.371, 17.109], [0.447, 6.893, 19.501], [0.205, 3.295, 21.547], [5.5, 1.545, 23.51], [2.734, 3.296, 21.747], [8.311, 8.548, 23.564], [4.206, 3.294, 23.137], [6.866, 10.172, 18.016], [6.869, 1.547, 22.039], [3.058, 1.546, 23.56], [0.957, 7.266, 17.539], [9.071, 7.551, 16.899], [6.87, 5.046, 22.037], [9.433, 8.347, 19.634], [9.926, 3.588, 19.5], [0.329, 10.348, 19.415], [0.202, 10.294, 21.548], [6.654, 5.068, 19.933], [0.203, 6.796, 21.548], [8.312, 5.048, 23.563], [7.91, 8.468, 18.353], [6.867, 8.547, 22.04], [1.621, 5.044, 22.032], [4.874, 10.464, 15.625], [2.737, 3.069, 19.158], [0.15, 8.935, 16.498], [8.122, 3.339, 18.508], [4.202, 10.295, 23.138], [1.462, 8.633, 19.945], [3.629, 7.095, 18.527], [1.34, 5.017, 19.966], [5.673, 3.798, 13.107], [1.62, 1.546, 22.031], [9.456, 6.796, 23.135], [6.533, 7.012, 17.821], [5.5, 5.045, 23.508], [2.228, 8.761, 15.984], [4.203, 6.794, 23.138], [5.455, 3.295, 21.553], [5.395, 10.509, 19.411], [3.24, 0.911, 12.179], [6.792, 1.54, 19.831], [3.058, 8.546, 23.56], [10.252, 4.405, 16.117], [0.251, 1.546, 23.503], [2.513, 5.327, 16.465], [7.01, 2.95, 14.418], [9.589, 1.502, 19.467], [8.155, 1.333, 18.02], [2.73, 10.296, 21.748], [7.98, 10.297, 21.751], [5.499, 8.546, 23.513], [8.751, 3.528, 15.167], [3.648, 6.705, 12.314], [6.14, 1.981, 17.162], [4.188, 4.53, 19.321], [6.369, 8.479, 19.894], [5.604, 5.41, 14.37], [2.264, 0.739, 14.803], [7.284, 10.287, 11.411], [7.271, 10.52, 14.432], [6.348, 1.413, 15.388], [1.498, 3.747, 16.442], [9.308, 5.719, 16.992], [9.662, 3.821, 13.586], [7.914, 5.189, 15.858], [1.334, 5.243, 12.641], [6.136, 5.942, 16.036], [8.459, 1.864, 16.087], [5.114, 8.819, 14.761], [2.924, 1.96, 13.708], [9.355, 10.021, 17.767], [2.871, 7.087, 16.854], [9.53, 9.213, 14.911], [4.64, 2.295, 14.463], [4.387, 1.908, 19.3]]}, "run_times": ["melt and quench of 2 cells with the learned potential PET-MAD, 64 runs (168 atoms): 3,096 to 5,842 s each on 4 vCPUs (AMD EPYC, Intel Xeon).", "r²SCAN relaxation, 127 runs (168 atoms): 116 to 860 s each on 16 vCPUs (AMD EPYC, Intel Xeon).", "HSE06 single point, 4 runs (168 atoms): 423 to 811 s each on 16 vCPUs (AMD EPYC, Intel Xeon)."]}